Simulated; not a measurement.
{"formula": "C28H34N8O4Se2", "space_group": "P-1", "property": "refractive index and optical absorption", "method": {"name": "r²SCAN+rVV10 by independent particles, moved to HSE06's gap, without excitons, local fields, phonons or spin–orbit coupling", "program": "dft", "known_error": "In our tests on three crystals of molecules or rare-gas atoms the refractive index was 6 to 9% too high, partly because their relaxed cells are denser than the measured ones."}, "notes": ["Local fields, which are strong in a molecule or a molecular ion, would lower the index most along its bonds, and can halve the birefringence, though they hardly changed a carbonate's.", "The onsets rest on HSE06's gap, which is too narrow in such crystals, and leave out excitons, which lower a real edge and so take back much of that error, or reverse it. In our two tests, that gap lay 0.3 and 0.4 eV above the measured edge of absorption.", "Coordinates of k are in the reciprocal axes of the conventional cell.", "The remaining notes are on the crystal's structure and ground state.", "In a crystal of molecules, the gap in r²SCAN+rVV10 was typically 35 to 45% narrower than by G₀W₀ in our tests."], "structure": {"cell": {"a": 4.913, "b": 12.224, "c": 11.55, "alpha": 84.8, "beta": 77.91, "gamma": 85.82}, "sites": [["C", "2i", 0.0227, 0.1762, 0.1299], ["C", "2i", 0.0505, 0.7791, 0.9877], ["C", "2i", 0.1011, 0.3232, 0.9586], ["C", "2i", 0.1282, 0.9228, 0.8128], ["C", "2i", 0.1981, 0.6511, 0.3866], ["C", "2i", 0.2071, 0.0447, 0.6456], ["C", "2i", 0.272, 0.6218, 0.4992], ["C", "2i", 0.2975, 0.9754, 0.8668], ["C", "2i", 0.3926, 0.5696, 0.7387], ["C", "2i", 0.4506, 0.6833, 0.5385], ["C", "2i", 0.4354, 0.0693, 0.8103], ["C", "2i", 0.4586, 0.3412, 0.346], ["C", "2i", 0.4806, 0.4509, 0.1516], ["C", "2i", 0.5033, 0.7996, 0.3695], ["H", "2i", -0.0032, 0.1569, 0.9499], ["H", "2i", 0.0165, 0.7609, 0.8057], ["H", "2i", 0.0466, 0.3903, 0.0173], ["H", "2i", 0.0499, 0.3519, 0.8729], ["H", "2i", 0.1826, 0.5498, 0.551], ["H", "2i", 0.2471, 0.1542, 0.1179], ["H", "2i", 0.1699, 0.5933, 0.7635], ["H", "2i", 0.276, 0.7614, 0.9752], ["H", "2i", 0.2337, 0.3629, 0.3666], ["H", "2i", 0.2667, 0.4856, 0.1753], ["H", "2i", 0.3, 0.771, 0.2413], ["H", "2i", 0.3268, 0.3065, 0.9443], ["H", "2i", 0.3322, 0.949, 0.9549], ["H", "2i", 0.4035, 0.4935, 0.6946], ["H", "2i", 0.4021, 0.4919, 0.9145], ["H", "2i", 0.476, 0.3745, 0.1101], ["H", "2i", 0.4774, 0.2636, 0.3029], ["O", "2i", 0.0336, 0.6058, 0.3422], ["O", "2i", 0.4068, 0.881, 0.145], ["N", "2i", 0.0882, 0.958, 0.7021], ["N", "2i", 0.3354, 0.7418, 0.3233], ["N", "2i", 0.3774, 0.106, 0.6956], ["N", "2i", 0.4366, 0.2261, 0.5273], ["Se", "2i", 0.1385, 0.0822, 0.4896]], "relaxed_in": "r²SCAN+rVV10", "starting_structure": "a measured one from the Crystallography Open Database"}, "values": {"refractive_index_at_long_wavelengths": 1.87, "electronic_permittivity": 3.51, "refractive_index_at_589_nm": 1.95, "refractive_index_at_589_nm_by_polarisation": {"at 47° from a": 1.58, "at 43° from c": 2.02, "at 43° from a": 2.2}, "birefringence_at_long_wavelengths": 0.521, "birefringence_at_589_nm": 0.619, "abbe_number": 12, "onset_of_direct_absorption_at_1_per_μm_eV": 3.17, "onset_above_band_gap_eV": 0.04, "onset_of_direct_absorption_at_10_per_μm_eV": 3.21, "direct_absorption_at_589_nm_per_μm": 0, "efficiency_of_an_ideal_solar_cell_0.5_μm_thick_by_direct_absorption_percent": 2.7}, "ground_state": {"method": "r²SCAN+rVV10", "program": "dft", "energy_above_hull_meV_per_atom": 168, "magnetic_order": "none"}, "notes_on_the_results": {"notes": ["Every transition is moved up by 0.67 eV, which makes the least direct gap 3.17 eV, as in HSE06. The band gap in HSE06 is 3.13 eV, and without phonons nothing is absorbed between the two.", "The transition across r²SCAN+rVV10's least direct gap, at the zone-boundary point k = (0.5, 0.5, 0.5), is forbidden or nearly so: its Kane energy 2|p|²/m is under 0.01 eV. The first transition at that point whose mean Kane energy is 1 eV or more lies 1.78 eV higher. But absorption is strong just above that gap, so the transition across the least direct gap doesn't describe the edge.", "Some polarisation reaches 1 per μm at 3.17 eV, and at 3.82 eV all of them do, a spread of 0.65 eV. The first polarisation lies at 29° from c and the last at 47° from a, 84° apart. In between, the strongest absorption falls back to 0.55 per μm, at 3.67 eV.", "Up to 10 eV, the mean ε₂, smoothed by 0.1 eV, has 5 peaks, of which the lowest in energy and the most prominent are 1.6 at 3.3 eV, 1.9 at 4.0 eV, 6.2 at 5.3 eV and 2.0 at 7.4 eV.", "Sunlight (AM1.5G) offers 1.3 mA/cm² above the band gap of 3.13 eV, of which a film 500 nm thick on a mirror, with no reflection at its front, absorbs 1.1. With only the radiative loss of a perfect absorber with that gap, a film's efficiency would be 2.7%."]}, "run_times": {"this_property": ["HSE06 single point with band energies (76 atoms, 12 k-points, bands at 4 k-points): 56 s on 32 vCPUs (Intel Xeon).", "r²SCAN+rVV10 single point with independent-particle optics (76 atoms, 32 k-points, 293 bands, k·p interpolation between the k-points): 93 s on 16 vCPUs (Intel Xeon).", "r²SCAN+rVV10 single point with independent-particle optics (76 atoms, 32 k-points, 1 k-point for the optics, 96 empty bands): 54 s on 16 vCPUs (Intel Xeon).", "Together these used 69 vCPU-minutes."]}}